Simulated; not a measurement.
{"formula": "SrBiPtO6", "space_group": "P312", "property": "magnetic ordering temperature, exchange couplings and magnons", "method": {"name": "r²SCAN linear response, with a classical Monte Carlo", "program": "The DFT code and UppASD 6.0.2"}, "notes": ["These values belong to the calculated collinear order, which may well not be the real one, and another order would have others.", "The spins are turned slightly, with all the electrons free to relax, and the energy is mapped on E = −Σ J e·e over pairs of unit vectors, so a positive J favours parallel spins.", "The Curie–Weiss temperature is much rougher than an ordering temperature, and can have the wrong sign where couplings compete.", "A coupling's neighbours are the number of such pairs that an atom of its first site has, on average.", "The values leave out spin–orbit coupling.", "The remaining notes are on the crystal's structure and ground state.", "Without a U, r²SCAN can turn an insulating oxide or halide with moments into a metal.", "The magnetic orders were compared without spin–orbit coupling, which is strong on Pt, and can change which is lowest.", "r²SCAN can give a metal moments that are too large, or that the real one lacks, and can choose the wrong order."], "caution": "Some of these results are doubtful; see the notes after them.", "values": {"curie_temperature_K": 164, "mean_field_temperature_K": 234, "curie_weiss_temperature_K": 234, "model_keeps_the_order": true, "magnon_bandwidth_meV": 198, "spin_wave_stiffness_meV_Å2": 451, "exchange_stiffness_pJ_per_m": 1.3, "mean_spins_with_what_they_induce_μB": {"Pt": 1.0}, "chief_couplings": [{"pair": "Pt–Pt", "distance_Å": 5.32, "neighbours": 2, "J_meV": 2.3}, {"pair": "Pt–Pt", "distance_Å": 5.43, "neighbours": 6, "J_meV": 9.1}, {"pair": "Pt–Pt", "distance_Å": 7.6, "neighbours": 6, "J_meV": 0.5}, {"pair": "Pt–Pt", "distance_Å": 7.6, "neighbours": 6, "J_meV": 0.1}, {"pair": "Pt–Pt", "distance_Å": 9.4, "neighbours": 6, "J_meV": -0.9}, {"pair": "Pt–Pt", "distance_Å": 10.85, "neighbours": 6, "J_meV": 0.9}]}, "structure": {"cell": {"a": 5.427, "c": 5.317}, "sites": [["Sr", "1a", 0, 0, 0], ["Bi", "1d", "1/3", "2/3", 0.5], ["Pt", "1f", "2/3", "1/3", 0.5], ["O", "6l", 0.3767, 0.0229, 0.7074]], "relaxed_in": "r²SCAN", "starting_structure": "a calculated one from the Alexandria database"}, "ground_state": {"method": "r²SCAN", "program": "dft", "energy_above_hull_meV_per_atom": 53, "magnetic_order": "ferromagnetic"}, "notes_on_the_results": {"notes": ["An oxide or a halide without a gap is often a false metal, whose couplings can be far from the real crystal's.", "In this calculation it is a metal. The moment on O (0.10 μB) counts as induced, and not as a spin. Induced moments are by Hirshfeld's partitioning.", "All of one atom's couplings add up to: Pt +60.4 meV. The model fades them out between 12 and 24 Å, and each sum is of the faded ones, though the chief couplings are given whole.", "In the model this order is stable against every small turn, so no spiral, canting or other order lies lower.", "Moments this small change their size as they turn, which the model leaves out, so the temperatures may be wrong by a factor of two or more.", "The magnons are from linear spin-wave theory without anisotropy. Their stiffness is the geometric mean of three principal values that run from 160 to 760 meV Å². The higher magnons would be broadened by the electrons' spin flips. The model holds these small moments at a fixed size, so its magnons may be far off.", "The response is on a k-mesh of 768 points, with a smearing of 0.1 eV.", "A metal's distant couplings converge slowly. In our test on 142 metals of up to 16 atoms, by the force theorem, a k-mesh 1.5 times as fine, with the couplings faded out by 36 Å, changed the mean-field temperature by a median 1%. It changed those stiffnesses and magnon speeds that we would give as values by a median 3%, and one in ten by over 14%, and it reversed the order's stability against small turns in 9 of the metals.", "The remaining notes are on the crystal's structure and ground state.", "The Pt ions lie on a symmetry axis and, by a rough count from the net moment, may have their d level partly filled. Uniform strains that split it led to no clearly lower state, but no run started from a Jahn–Teller distortion that alternates from ion to ion. So r²SCAN could have missed a gap that needs such a distortion, or an order of the orbitals or charges.", "Spin–orbit coupling takes the ground state's density of states at the Fermi level from 0.43 to 0.57 per eV per atom."]}, "run_times": {"this_property": ["r²SCAN single point (9 atoms, 5×5×5 k-mesh, spin-polarised, light settings): 15 s on 4 vCPUs (AMD EPYC).", "r²SCAN single point with exchange couplings (9 atoms, 768 k-points, spin-polarised): 8.3 min on 4 vCPUs (Intel Xeon).", "UppASD, classical Heisenberg Monte Carlo temperature scan with the model's ground state and spin waves (1 spin and 208 couplings per cell, supercells of some thousands of spins): 2.7 min on 2 vCPUs (AMD EPYC).", "Together these used 40 vCPU-minutes."]}}